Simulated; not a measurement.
{"formula": "MgRh4Sn3", "space_group": "I4/mmm", "property": "orbital make-up of the electronic states", "method": {"name": "r²SCAN, with Löwdin's projections of the states", "program": "our DFT code", "known_error": "In our tests on 61 crystals, our DFT code and VASP agreed within 0.05 eV on a centre and 1 point on a share nine times in ten, but another choice of orbitals often changes a share by 10 to 60% of itself, and typically moves a centre by 0.1 eV, or by 0.3 for an early metal's d and 0.7 for a metal's p."}, "notes": ["Our DFT code projects the states on free atoms' orbitals, made orthogonal by Löwdin's method, and our own script averages over energy, so counts and shares are approximate.", "A shell's centre is the mean energy of the middle 80% of its filled states, over all its element's atoms, and its marks are the means around their 10% and 90% points. Its count includes its share of the bonds, so a formally empty shell has one too.", "Energies are from the Fermi level, and states are counted down to −12 eV, or −17 for Sn 5s and Sn 5p. A shell may have gaps between its marks, so its centre is a mean and needn't be a level. Weight in a distant band can pull a mark far out, and the centre too.", "Densities of states are of both spins, and are converged to about 5%, except beside narrow peaks and in dips. Those at the Fermi level are averaged over about 0.1 eV, so beside a steep edge they take in its tail.", "The rest of the states lies in shells that aren't named, such as most elements' outer s, or in no orbital, as between the atoms. Most metals' empty p shells aren't projected on, so their neighbours' counts and shares take in part of that weight.", "These states are calculated without spin–orbit coupling, which would split Sn 5p."], "structure": {"cell": {"a": 4.35, "c": 13.765}, "sites": [["Mg", "2a", 0, 0, 0], ["Rh", "8g", 0, 0.5, 0.1264], ["Sn", "2b", 0, 0, 0.5], ["Sn", "4e", 0, 0, 0.2467]], "relaxed_in": "r²SCAN", "starting_structure": "a calculated one from the Alexandria database"}, "values": {"filled_shells": {"Rh 4d": {"electrons_per_atom": 8.6, "centre_eV": -2.84, "lower_mark_eV": -4.9, "upper_mark_eV": -1.3}, "Sn 5s": {"electrons_per_atom": 1.3, "centre_eV": -8.85, "lower_mark_eV": -11.0, "upper_mark_eV": -4.0}, "Sn 5p": {"electrons_per_atom": 2.7, "centre_eV": -4.59, "lower_mark_eV": -7.9, "upper_mark_eV": -1.6}}, "states_at_the_fermi_level_per_eV_per_atom": 0.44, "mean_states_per_eV_per_atom_in_ranges_from_the_fermi_level": {"−1.5 to 0 eV": 0.41, "−0.3 to 0 eV": 0.4, "0 to 0.3 eV": 0.54, "0 to 1.5 eV": 0.45}, "shares_at_the_fermi_level_percent": {"Rh 4d": 62, "Sn 5p": 22, "Sn 5s": 8, "the rest": 8}, "states_at_the_fermi_level_per_eV_per_atom_of_its_element": {"Rh 4d": 0.55, "Sn 5s": 0.091, "Sn 5p": 0.27}}, "ground_state": {"method": "r²SCAN", "program": "our DFT code", "energy_above_hull_meV_per_atom": 98, "magnetic_order": "none"}, "notes_on_the_results": {"notes": ["Within 1.5 eV of the Fermi level the density of states, per eV and atom and averaged over about 0.1 eV, is highest (0.80) at +0.30 eV. It stays above half of that from −0.13 to +0.83 eV. Within 1.5 eV of the Fermi level it is lowest (0.30) at +1.15 eV."]}, "run_times": {"this_property": ["Our DFT code, r²SCAN single point with density of states (8 atoms, 9×9×9 k-mesh, 16×16×16 k-mesh for the density of states): 44 s on 16 vCPUs (Intel Xeon)."]}}